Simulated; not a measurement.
{"formula": "Rb2LiLa(BO3)2", "space_group": "P2_1/c", "property": "spin–orbit splittings at the band edges", "method": {"name": "r²SCAN with spin–orbit coupling", "program": "dft", "known_error": "In our tests on 11 semiconductors with no atom heavier than tellurium, r²SCAN's split-off energies were typically 5% under the measured ones (in Carrier and Wei, arXiv:cond-mat/0403409), while its gaps are usually too narrow, and its spin splittings have had only one test against measurement (Sakano et al., arXiv:1205.3005)."}, "notes": ["The bands, and so the gap, were made self-consistent with spin–orbit coupling, with no atom moved.", "The crystal has an inversion, which with time reversal keeps every level twofold, so no band's spins are split.", "The remaining notes are on the crystal's structure and ground state.", "The gap in r²SCAN is typically 20 to 30% too narrow, by our tests."], "values": {"r²SCAN_gap_without_the_coupling_eV": 4.75, "r²SCAN_gap_with_the_coupling_eV": 4.75, "valence_top_at": "Γ", "conduction_bottom_at": "Γ", "valence_spin_splitting_meV": 0, "valence_spin_splitting_coefficient_α_eV_Å": 0, "conduction_spin_splitting_meV": 0, "conduction_spin_splitting_coefficient_α_eV_Å": 0}, "structure": {"cell": {"a": 7.233, "b": 9.775, "c": 10.201, "beta": 90.81}, "sites": [["Rb", "4e", 0.18, 0.0774, 0.0808], ["Rb", "4e", 0.2548, 0.0895, 0.4569], ["Li", "4e", 0.0583, 0.1544, 0.756], ["La", "4e", 0.3562, 0.7336, 0.2601], ["B", "4e", 0.1765, 0.7279, 0.0048], ["B", "4e", 0.3458, 0.0659, 0.7695], ["O", "4e", 0.087, 0.6817, 0.8939], ["O", "4e", 0.0873, 0.7172, 0.61], ["O", "4e", 0.1956, 0.5152, 0.2981], ["O", "4e", 0.3177, 0.2044, 0.7473], ["O", "4e", 0.3693, 0.7196, 0.0097], ["O", "4e", 0.4805, 0.5093, 0.7423]], "relaxed_in": "r²SCAN", "starting_structure": "a measured one from the Crystallography Open Database"}, "ground_state": {"method": "r²SCAN", "program": "dft", "energy_above_hull_meV_per_atom": 0, "magnetic_order": "none"}, "notes_on_the_results": {"notes": ["Without the coupling, neither edge is a threefold level that lies clear of the other bands, so no split-off energy is given."]}, "run_times": {"this_property": ["r²SCAN+SOC single point with band energies (48 atoms, 16 k-points, with a search for the band edges over many further k-points): 46 s on 16 vCPUs (AMD EPYC)."]}}